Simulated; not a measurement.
{"material": "amorphous B₆₅Al₃₅ oxide", "family": "silicate glasses and oxynitrides", "design": {"base": "B", "second": "Al", "second_percent": 35, "third": null, "third_percent": 0, "fourth": null, "fourth_percent": 0, "nitrogen": 0}, "nominal_atomic_percent": {"Al": 14.0, "B": 26.0, "O": 60.0}, "method": "One cell of this glass, which learned potentials quenched from the melt and DFT then relaxed. One cell's values scatter about the glass's. Springs kept the hot anions from pairing. So fast a quench leaves more disorder than a real glass has, and the composition may really crystallise or unmix. VASP then calculated the cells in r²SCAN+rVV10 at one k-point, without spin. A cell counts as relaxed if no force is over 0.15 eV/Å. A learned potential proposes how the ions follow a strain or a field, and directions in which it slides are pinned. That can leave one cell's modulus a fifth too high. The moduli are Voigt's averages, an upper bound. Neighbours are counted within 1.32 times the cation's usual distance to its three nearest anions, and their means are over the cations. The mean bond length averages each kind of bond's median. The formation energy is from the elements' crystals and molecules, whose runs had their own cutoff and k-meshes, with no correction. The electrons' responses are plain r²SCAN's. The spectrum is of independent electrons on a finer mesh, with the empty bands raised by HSE06's shift. Tauc's line is fitted where α is 30,000 to 200,000 per cm, and no gap is given where it ends well below the cells' lowest transitions. The index is at 633 nm, from ε∞ in a finite field, with that spectrum's dispersion.", "check_against_measurements": {"summary": "Against measurements on dense films and bulk glasses of oxides and oxynitrides, this method's mean error, and its root-mean-square error in a change, were: density 1% low and 5% (45 cases); Young's modulus 18% low and 21% (29 cases); index 1% high and 3% (34 cases); dielectric constant κ 3% low and 37% (76 cases); Tauc gap 13% low and 23% (31 cases, and 1 with no value). Over amorphous materials of all sorts, they were 1% high and 2% for 50 bond lengths, and 1% high and 13% for 53 coordination numbers. No formation energy or thermal conductivity was compared.", "properties": {"density": {"bar": "met", "least_change_taken_as_resolved": "12%"}, "Young's modulus": {"bar": "missed, with an error in a change of 21% (23% among films), against a bar of 11% and 64% for predicting no change", "least_change_taken_as_resolved": "26%"}, "refractive index": {"bar": "missed, with an error in a change of 4.1% among films, against a bar of 3.5% and 19% for predicting no change", "least_change_taken_as_resolved": "7%"}, "dielectric constant κ": {"bar": "missed, with an error in a change of 37% (45% among films), against a bar of 15% and 90% for predicting no change", "least_change_taken_as_resolved": "57%"}, "Tauc gap": {"bar": "missed, with an error in a change of 23%, against a bar of 9% and 39% for predicting no change", "least_change_taken_as_resolved": "26%"}, "mean bond length": {"bar": "missed, with an error in a change of 2.7% among films, against a bar of 2% and 22% for predicting no change", "least_change_taken_as_resolved": "4%"}, "mean coordination number": {"bar": "missed, with an error in a change of 13% (15% among films), against a bar of 10% and 69% for predicting no change", "least_change_taken_as_resolved": "17%"}}}, "atoms_in_the_cell": {"Al": 14, "B": 26, "O": 60}, "density_g_per_cm3": 2.375, "youngs_modulus_gpa": 65.543, "mean_coordination": 3.575, "mean_bond_length_angstrom": 1.558, "formation_energy_ev_per_atom": -2.759, "bulk_modulus_gpa": 58.208, "shear_modulus_gpa": 24.972, "failures": [], "structure_from_the_learned_potential": {"cubic_cell_side_angstrom": 10.417, "positions_angstrom": {"Al": [[5.37, 9.568, 9.799], [7.46, 0.502, 8.654], [7.66, 3.772, 4.899], [4.119, 4.365, 9.806], [5.702, 9.643, 2.151], [8.213, 0.889, 3.167], [2.135, 8.193, 4.531], [8.516, 5.783, 2.788], [9.541, 10.396, 5.9], [7.024, 6.793, 5.182], [6.618, 5.734, 9.381], [5.864, 1.93, 4.004], [8.905, 4.941, 7.121], [9.547, 8.339, 4.234]], "B": [[4.893, 1.818, 8.687], [8.179, 2.105, 7.104], [0.563, 3.025, 8.853], [1.813, 0.34, 5.844], [3.051, 8.088, 9.579], [8.407, 3.401, 9.181], [3.488, 0.704, 1.15], [2.549, 6.139, 0.791], [2.558, 2.424, 2.495], [9.75, 7.475, 0.991], [0.566, 8.266, 9.262], [6.63, 8.216, 7.489], [4.127, 1.288, 6.279], [2.002, 4.118, 7.078], [8.634, 1.63, 0.476], [7.56, 8.076, 0.55], [1.534, 1.821, 0.428], [0.837, 6.394, 2.795], [9.676, 7.878, 7.284], [4.968, 4.858, 3.909], [4.917, 6.344, 7.689], [2.847, 3.79, 4.735], [10.193, 4.904, 4.592], [2.724, 6.494, 6.654], [5.837, 5.053, 1.654], [4.869, 7.456, 3.748]], "O": [[9.221, 6.665, 7.481], [2.33, 5.4, 7.379], [6.794, 9.215, 8.41], [1.911, 6.346, 1.957], [1.662, 3.327, 8.145], [9.909, 6.382, 1.862], [6.512, 8.987, 0.677], [8.322, 7.116, 3.978], [4.151, 8.668, 9.061], [5.537, 6.29, 4.29], [0.741, 5.387, 3.761], [8.997, 1.402, 1.768], [8.52, 3.135, 6.356], [5.61, 4.956, 0.283], [3.183, 7.235, 0.209], [2.908, 0.777, 6.565], [2.725, 4.928, 0.211], [2.197, 3.493, 5.891], [1.919, 9.871, 4.815], [8.434, 0.552, 10.069], [9.662, 8.587, 6.042], [9.771, 3.61, 8.546], [4.774, 4.876, 2.476], [10.069, 8.691, 8.338], [7.471, 5.282, 5.925], [3.568, 7.64, 3.771], [8.415, 2.961, 0.084], [7.079, 5.341, 2.059], [9.005, 4.471, 3.874], [6.134, 6.98, 8.014], [10.246, 4.88, 5.904], [0.579, 0.786, 6.234], [3.806, 4.727, 4.701], [4.886, 5.215, 8.435], [1.895, 7.251, 5.965], [4.309, 2.682, 9.522], [3.643, 1.588, 2.196], [1.868, 8.388, 8.945], [5.948, 3.768, 4.205], [0.66, 7.775, 3.509], [4.072, 6.877, 6.815], [5.756, 8.357, 3.262], [6.878, 8.234, 6.181], [1.545, 2.54, 1.59], [7.489, 6.976, 10.243], [8.254, 0.718, 6.9], [9.066, 10.071, 4.157], [5.712, 0.804, 9.251], [8.706, 8.331, 1.285], [0.648, 2.113, 9.87], [0.243, 7.661, 0.039], [7.672, 2.312, 8.354], [7.632, 2.057, 4.334], [4.674, 1.295, 5.04], [7.806, 4.649, 8.72], [2.419, 0.758, 0.305], [6.422, 0.646, 2.817], [2.491, 3.017, 3.674], [4.868, 1.846, 7.321], [4.426, 10.13, 1.001]]}}, "structure_relaxed_by_dft": {"cubic_cell_side_angstrom": 10.421, "positions_angstrom": {"Al": [[5.379, 9.574, 9.807], [7.472, 0.494, 8.664], [7.672, 3.775, 4.9], [4.125, 4.365, 9.813], [5.703, 9.661, 2.148], [8.225, 0.885, 3.174], [2.131, 8.195, 4.537], [8.527, 5.778, 2.789], [9.54, 10.4, 5.9], [7.033, 6.799, 5.182], [6.61, 5.742, 9.381], [5.886, 1.935, 4.009], [8.905, 4.942, 7.13], [9.557, 8.336, 4.248]], "B": [[4.905, 1.819, 8.698], [8.173, 2.107, 7.107], [0.548, 3.022, 8.852], [1.816, 0.346, 5.852], [3.072, 8.072, 9.577], [8.399, 3.409, 9.183], [3.473, 0.7, 1.145], [2.56, 6.132, 0.798], [2.547, 2.437, 2.488], [9.768, 7.476, 0.999], [0.584, 8.255, 9.266], [6.632, 8.223, 7.482], [4.137, 1.299, 6.282], [1.999, 4.115, 7.083], [8.642, 1.635, 0.48], [7.559, 8.084, 0.548], [1.514, 1.818, 0.419], [0.85, 6.389, 2.802], [9.684, 7.877, 7.291], [4.978, 4.865, 3.921], [4.91, 6.347, 7.683], [2.85, 3.796, 4.734], [10.213, 4.897, 4.606], [2.703, 6.503, 6.662], [5.844, 5.062, 1.656], [4.866, 7.462, 3.751]], "O": [[9.225, 6.662, 7.485], [2.313, 5.402, 7.383], [6.805, 9.219, 8.408], [1.92, 6.352, 1.962], [1.651, 3.324, 8.15], [9.917, 6.373, 1.862], [6.518, 9.006, 0.682], [8.329, 7.117, 3.978], [4.176, 8.655, 9.067], [5.547, 6.298, 4.296], [0.757, 5.384, 3.775], [9.003, 1.417, 1.777], [8.509, 3.142, 6.364], [5.614, 4.956, 0.283], [3.201, 7.229, 0.213], [2.914, 0.789, 6.57], [2.727, 4.922, 0.208], [2.199, 3.496, 5.892], [1.926, 9.872, 4.828], [8.451, 0.552, 10.075], [9.659, 8.591, 6.048], [9.761, 3.616, 8.539], [4.779, 4.889, 2.483], [10.082, 8.684, 8.348], [7.485, 5.29, 5.919], [3.563, 7.638, 3.785], [8.406, 2.968, 0.086], [7.088, 5.353, 2.059], [9.017, 4.471, 3.878], [6.14, 6.979, 7.997], [10.251, 4.87, 5.92], [0.574, 0.792, 6.234], [3.822, 4.728, 4.718], [4.88, 5.225, 8.445], [1.871, 7.259, 5.969], [4.32, 2.685, 9.528], [3.626, 1.586, 2.193], [1.887, 8.348, 8.929], [5.966, 3.77, 4.202], [0.659, 7.776, 3.514], [4.054, 6.886, 6.82], [5.744, 8.367, 3.251], [6.869, 8.245, 6.169], [1.535, 2.552, 1.574], [7.463, 6.989, 10.241], [8.261, 0.715, 6.908], [9.072, 10.068, 4.159], [5.726, 0.799, 9.255], [8.71, 8.325, 1.281], [0.619, 2.107, 9.868], [0.259, 7.682, 0.052], [7.664, 2.311, 8.36], [7.652, 2.052, 4.347], [4.688, 1.322, 5.043], [7.794, 4.654, 8.716], [2.405, 0.753, 0.296], [6.431, 0.655, 2.818], [2.49, 3.05, 3.657], [4.878, 1.841, 7.331], [4.424, 10.138, 0.995]]}}, "run_times": ["melt and quench on the learned potential PET-MAD-S 1.6 (with VASP's single points, to correct its pressure), 6 runs (100 atoms): 6,626 to 6,949 s each on 4 vCPUs (AMD EPYC).", "r²SCAN+rVV10 relaxation in VASP, 6 runs (100 atoms): 188 to 558 s each on 16 vCPUs (AMD EPYC, Intel Xeon).", "r²SCAN response to a field in VASP, 4 runs (100 atoms): 695 to 1,172 s each on 16 vCPUs (AMD EPYC, Intel Xeon).", "r²SCAN response to a field in VASP (again, by damped steps, as the Born charges had missed their sum rule) (100 atoms): 1,668 s on 16 vCPUs (AMD EPYC).", "r²SCAN+rVV10 force constants in VASP, 4 runs (100 atoms): 382 to 650 s each on 16 vCPUs (AMD EPYC, Intel Xeon).", "r²SCAN+rVV10 elastic constants in VASP, 6 runs (100 atoms): 567 to 838 s each on 16 vCPUs (AMD EPYC, Intel Xeon).", "HSE06 levels in VASP, 4 runs (100 atoms): 76 to 130 s each on 16 vCPUs (AMD EPYC, Intel Xeon).", "r²SCAN optical spectrum in VASP, 4 runs (100 atoms): 345 to 564 s each on 16 vCPUs (AMD EPYC, Intel Xeon)."]}